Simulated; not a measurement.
{"formula": "Mg2Si2AsP3", "space_group": "C2", "property": "surface energy and band edges", "of": {"face": "(1 0 0)", "terminations": ["half a plane of AsP, with MgSi at 1.32 Å beneath it as cut", "half a plane of AsP, with MgSi at 1.32 Å beneath it as cut"]}, "method": {"name": "r²SCAN on a slab, with HSE06 for the band edges that are marked so", "program": "dft", "known_error": "In our tests on ten faces, ionisation energies were on average 0.4 eV off in HSE06 and 0.8 in r²SCAN, and up to 1.1 and 1.7 too low (MgO), and seven faces' affinities 0.3 and 0.4 eV off on average, and up to 0.9 and 1.2; the surface energy is untested."}, "notes": ["The band edges are the crystal's own, and leave out the face's states in the gap, which either side may hold.", "The cut leaves half of one plane on each side, and a face that ends in a whole plane can have very different values.", "The cut breaks 3.0 Mg–As (2.61 Å), 3.0 Mg–P (2.54 Å), 3.0 Si–As (2.35 Å) and 3.0 Si–P (2.25 Å) bonds per nm², for the two new faces together.", "The slab's two sides end in the same planes, but their atoms may lie differently, so its energy and stress are their means, and any pair of numbers has one for each.", "The slab is bare and stoichiometric. A learned potential (PET-OMat) chose its cut and starting positions, from which r²SCAN relaxed it, with its middle held. A reconstruction may have been missed.", "The remaining notes are on the crystal's structure and ground state.", "The gap in r²SCAN is typically 20 to 30% too narrow, by our tests."], "caution": "Some of these results are doubtful; see the notes after them.", "structure": {"cell": {"a": 11.771, "b": 5.752, "c": 5.788, "beta": 118.86}, "sites": [["Mg", "4c", 0.129, 0, 0.8723], ["Si", "4c", 0.127, 0.512, 0.3821], ["As", "2a", 0, 0.2937, 0], ["P", "2b", 0, 0.7171, 0.5], ["P", "4c", 0.2502, 0.2594, 0.7063]], "relaxed_in": "r²SCAN", "starting_structure": "a calculated one from the Open Quantum Materials Database", "slab": {"atoms": 64, "thickness_A": 20.6, "surface_cell": {"a": 5.79, "b": 11.5, "gamma": 90.0}}}, "values": {"mean_surface_energy_J_per_m2": 1.1, "ionisation_energy_eV": [5.79, 5.79], "electron_affinity_eV": [4.22, 4.21], "ionisation_energy_hse06_eV": [6.05, 6.04], "electron_affinity_hse06_eV": [4.12, 4.11], "filled_surface_states_above_valence_top_eV": 0.81, "empty_surface_states_below_conduction_bottom_eV": 0.38, "mean_tensile_surface_stress_averaged_over_directions_N_per_m": 1.2, "outer_atoms_move_out_from_slab_middle_A": [{"P": 0.0, "As": -0.02}, {"P": 0.0, "As": -0.02}]}, "ground_state": {"method": "r²SCAN", "program": "dft", "energy_above_hull_meV_per_atom": 3, "magnetic_order": "none"}, "notes_on_the_results": {"notes": ["Relaxing forms new As–P bonds of 2.42 Å.", "It moves Si atoms by up to 1.2 Å, so the values are of a face that has rearranged, and may no longer end as it was cut.", "The slab has a gap of at most 0.4 eV, because its faces have states of their own or charge passes between them. Moments or a larger reconstruction could widen the gap and lower the energy.", "Another cut of this face gives 1.2 J/m²."]}, "run_times": {"this_property": ["The learned potential PET-OMat, first guess at the structure, which DFT may not use (8 atoms): 11 s on 4 vCPUs (AMD EPYC).", "The learned potential PET-OMat, screening and relaxations of candidate slabs, 3 runs (at most 128 atoms): from 48 s (1 face) to 5.0 min (15 faces) on 16 vCPUs, summing to 6.7 min.", "r²SCAN relaxation in a fixed cell, 8 runs (cell with vacuum): from 26 s (48 atoms, 6 k-points, 6 steps) to 74 s (72 atoms, 6 k-points, 6 steps) on 16 vCPUs (AMD EPYC), summing to 6.6 min.", "r²SCAN single point, 21 runs: from 11 s (16 atoms, 105 k-points) to 1.7 min (32 atoms, 100 k-points, cell with vacuum) on 16 vCPUs, summing to 13 min.", "r²SCAN single point, 6 runs: from 10 s (8 atoms, 80 k-points) to 20 s (8 atoms, 180 k-points) on 4 vCPUs (AMD EPYC), summing to 87 s.", "r²SCAN single point with band energies, 4 runs (cell with vacuum): from 74 s (64 atoms, 8 k-points, bands at 18 k-points) to 2.1 min (64 atoms, 15 k-points, bands at 22 k-points) on 16 vCPUs (AMD EPYC), summing to 6.7 min.", "r²SCAN single point with band energies, 2 runs (8 atoms, bands at 1 k-point): 7 s (60 k-points) and 7 s (48 k-points) on 4 vCPUs (AMD EPYC).", "HSE06 single point with band energies (8 atoms, 60 k-points, bands at 4 k-points): 19 s on 16 vCPUs (AMD EPYC).", "HSE06 single point, 4 runs (48 atoms, 6 k-points, cell with vacuum): 15 to 36 min each on 16 vCPUs (AMD EPYC), summing to 1.9 h.", "Together these used 39 vCPU-hours.", "These runs were for 6 cuts of its faces together."]}}